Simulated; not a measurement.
{"formula": "GdCuGe", "space_group": "P6_3/mmc", "property": "surface energy and work function", "of": {"face": "(0 0 0 1)", "terminations": ["CuGe, with Gd at 1.92 Å beneath it as cut", "Gd, with CuGe at 1.92 Å beneath it as cut"]}, "method": {"name": "r²SCAN on a slab", "program": "dft", "known_error": "In our r²SCAN tests on four faces of Fe and Ni, work functions were 0.25 to 1.0 eV too low, and Fe's mean surface energy matched measurement; other magnets' are untested."}, "notes": ["The slab was started in the crystal's magnetic order, and no other was tried at the face.", "The surface stress is rough: in our test on one face of a metal, it went from 0.8 to 1.9 N/m with the mesh and the thickness.", "The moments are sizes, for each element's outermost atoms, however deep those lie. Each is within a sphere whose radius is about 0.4 of its atom's shortest bond, so a change in that bond at the face changes the value by that alone.", "The cut breaks 19.6 Gd–Cu (3.09 Å) and 19.6 Gd–Ge (3.09 Å) bonds per nm², for the two new faces together.", "The slab's two sides differ, so its energy and stress are their means, and any pair of numbers is in the order of the terminations.", "The slab is bare and stoichiometric. A learned potential (PET-OMat, with Tb for Gd) chose its cut and starting positions, from which r²SCAN relaxed it, with its middle held. A reconstruction may have been missed, and no other thickness was tried.", "The remaining notes are on the crystal's structure and ground state.", "r²SCAN can choose the wrong magnetic order in a metal."], "caution": "The crystal's structure or ground state is in some doubt; see the notes after the results.", "values": {"mean_surface_energy_J_per_m2": 1.65, "work_function_eV": [4.95, 3.26], "mean_tensile_surface_stress_averaged_over_directions_N_per_m": 1.5, "outer_atoms_move_out_from_slab_middle_A": [{"Cu": -0.01, "Ge": -0.1}, {"Gd": -0.04}], "moment_within_spheres_of_topmost_atoms_μB": [{"Gd": 7.12}, {"Gd": 7.3}], "their_moment_within_spheres_in_the_crystal_μB": [{"Gd": 7.09}, {"Gd": 7.09}]}, "structure": {"cell": {"a": 4.205, "c": 7.67}, "sites": [["Gd", "2a", 0, 0, 0], ["Cu", "2c", "1/3", "2/3", 0.25], ["Ge", "2d", "1/3", "2/3", 0.75]], "relaxed_in": "r²SCAN", "starting_structure": "a calculated one from the Open Quantum Materials Database", "slab": {"atoms": 12, "thickness_A": 15.3, "surface_cell": {"a": 4.2, "b": 4.2, "gamma": 120.0}}}, "ground_state": {"method": "r²SCAN", "program": "dft", "energy_above_hull_meV_per_atom": 0, "magnetic_order": "antiferromagnetic", "kind_of_order_is_decided_in_this_method": false}, "notes_on_the_results": {"notes": ["Another cut of this face gives 1.54 J/m².", "The remaining notes are on the crystal's structure and ground state.", "The magnetic order is undecided, since the lowest states are too close to rank with confidence."]}, "run_times": {"this_property": ["The learned potential PET-OMat, first guess at the structure, which DFT may not use (12 atoms): 8 s on 4 vCPUs (AMD EPYC).", "The learned potential PET-OMat, screening and relaxations of candidate slabs, 3 runs (at most 96 atoms): from 27 s (1 face) to 3.6 min (13 faces) on 16 vCPUs, summing to 5.0 min.", "r²SCAN relaxation in a fixed cell, 5 runs (spin-polarised, cell with vacuum, 5 steps): from 46 s (12 atoms, 81 k-points) to 8.5 min (48 atoms, 18 k-points) on 16 vCPUs (Intel Xeon), summing to 21 min.", "r²SCAN single point, 9 runs (spin-polarised): from 42 s (12 atoms, 169 k-points, cell with vacuum) to 7.4 min (48 atoms, 39 k-points, cell with vacuum) on 16 vCPUs (Intel Xeon), summing to 34 min.", "Together these used 16 vCPU-hours.", "These runs were for 5 cuts of its faces together."]}}